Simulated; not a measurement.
{"step": "CH3OH* → CH3O* + H*", "covered_by": "PhEt*, 3 in the cell, or 1.8 a nm²", "abbreviations": {"PhEt": "ethylbenzene, C8H10"}, "face": "Ru(10-15)", "about": "Part of a network of reactions for the thermal atomic layer deposition of Ru on itself. The slab was cut from the crystal at rev-vdW-DF2's lattice (a = 2.711, c = 4.276 Å), and is 7.2 Å thick, with its lowest 50% of atoms held. It has narrow (0001) terraces, between steps of both close-packed sorts. In rev-vdW-DF2's tests of this slab with Cl, CO and an adatom, a finer k-mesh than the energies' moved an energy of adsorption by up to 0.01 eV (0.6%), a wider cell (where the site was the same) by 0.01 eV (0.6%), and more held layers by 0.13 eV (7.0%), where the percentages are of those energies' mean size.", "method": "Plane-wave PAW DFT in our DFT code. rev-vdW-DF2 made the structures and vibrations, from starts that learned potentials proposed, and r²SCAN+rVV10, optB88-vdW and RPBE are single points on those structures. optB88-vdW is close kin to rev-vdW-DF2, so their agreement shows little. RPBE has no dispersion, so it binds large fragments too weakly, to the slab and to each other. A star marks what is adsorbed. Energies are electronic, with no zero-point energy unless they say so. PET-MAD ran with D3 dispersion. The slab is Ru100, with its lowest 50 atoms held, in a cell of 1.69 nm² by 25 Å, with a dipole correction. Its k-mesh is 2×2 shifted for structures and 2×2 shifted for energies, which are extrapolated from a Gaussian smearing of 0.2 eV. Each energy had a search for lower electronic states. rev-vdW-DF2's also tested for a magnet, and the other methods have spin only where it found one. In a bond or a structure the slab's atoms are marked (s) and the layer's (l), and z is from the slab's highest atom under the layer alone. Atoms count as bonded within 1.22 times the sum of their covalent radii plus 0.1 Å, and hollows of different stacking aren't told apart. Wavenumbers are with the slab held still, so by the reduced mass the stretch of a bond to one of its atoms is too low, by up to about half where that atom is much the lighter. The layer is held still too, so the stretch of a heavy atom's bond to one of its light atoms can be several times too low. The layer's copies are spectators, and whatever the equation names is added to them. Every structure has that same count, which stay whole on the slab but are arranged anew, and its energy is taken against the layer alone, as its own search arranged it, which needn't be the lowest way. What is added can squeeze the spectators into the rest of a small cell, which can cost more than on a wide face at this coverage. Only a metal atom that is added, bare or in a complex, may bond to spectators, and not if one of its ligands is their like. Any other bond to one counts as another species, and so as another step. Whether such a layer would form, or last at a process's temperature, isn't tested here. Each reactant and product is at its lowest found, in a cell of its own with the whole layer.", "the_layer_alone_in_rev-vdW-DF2": {"copies_by_their_bonds": {"C to 1 Ru (×6)": 2, "C to 1 Ru (×5)": 1}}, "search": "The learned potential PET-MAD began 18 scans and 40 guesses with the bonds half made, tried tops in 64 further arrangements of the spectators, and refined the lowest. DFT tried 3 of its lowest paths, and a lower one may exist. Moves between sites, of the spectators too, are taken to be faster than the step.", "known_errors": ["Against 15 barriers of small molecules on Ru, Rh, Ir and NiAl, derived from measurements (three are those of functionals that match molecular beams, one of them RPBE), the mean absolute error was 0.41 eV (46% of the mean size) in rev-vdW-DF2, 0.50 (55%) in r²SCAN+rVV10, 0.35 (39%) in optB88-vdW and 0.16 (18%) in RPBE. On average rev-vdW-DF2 put the 7 from the gas 0.56 eV (77%) too low, the 5 splittings on the surface 0.29 eV (31%) too low and the 3 recombinations 0.28 eV (22%) too high. In rev-vdW-DF2, 29 differences between them of over 0.2 eV (0.87 on average) were 58% off, and 86% had the right sign. So rev-vdW-DF2 missed our pass mark (0.2 eV and 25%, with differences under 50% off and 85% right in sign). RPBE met it. Trends between faces are barely tested. No measured case had a halogen, a precursor or a large ligand, or was on Mo or a silicide.", "That check is of clean faces. Among spectators only two values were checked, water's binding among O on Ru and CO's barrier to burning among O on Rh (with 0.44 of a layer, against the measured 0.5), and the mean absolute error was 0.18 eV (20% of the mean size) in rev-vdW-DF2, 0.33 (37%) in r²SCAN+rVV10, 0.18 (21%) in optB88-vdW and 0.27 (30%) in RPBE. These are too few for a pass.", "A lower arrangement may exist. A fragment that is no step's reactant has seldom had such a start.", "Of 161 random states and tops on covered faces, a search twice as long from another seed found one lower by over 0.1 eV for 29 (18%), by 1.12 eV at most, and only a higher one for 25. It found one for 1 of the 2 that had none.", "In 14 random cases with no spin in the narrower cells, VASP's r²SCAN+rVV10 gave the saddles' heights over their two ends within 0.008 eV of this program's on average (1.0% of their mean size), and 0.04 eV at worst."], "outcome": "The top is a saddle that was converged on DFT's forces, with a negative curvature along its mode. DFT relaxations from its two sides gave the structures before and after it. Those could stop at 0.05 eV/Å, so either may be a shelf and no true minimum.", "top_above_the_reactants_eV": {"covered": {"rev-vdW-DF2": 0.34, "r²SCAN+rVV10": 0.38, "optB88-vdW": 0.39, "RPBE": 0.25, "range": "0.14 eV, 41% of their mean size (0.05 eV without RPBE)"}, "clean": {"rev-vdW-DF2": 0.4, "r²SCAN+rVV10": 0.45, "optB88-vdW": 0.46, "RPBE": 0.58}}, "top_above_the_free_molecule_eV": {"covered": {"rev-vdW-DF2": -0.31, "r²SCAN+rVV10": -0.41, "optB88-vdW": -0.32, "RPBE": 0.37, "range": "0.78 eV, 221% of their mean size (0.10 eV without RPBE)", "signs": "differ, but only by RPBE's"}, "clean": {"rev-vdW-DF2": -0.62, "r²SCAN+rVV10": -0.74, "optB88-vdW": -0.58, "RPBE": 0.17}}, "top_above_the_products_eV": {"covered": {"rev-vdW-DF2": 1.41, "r²SCAN+rVV10": 1.56, "optB88-vdW": 1.47, "RPBE": 1.1, "range": "0.46 eV, 33% of their mean size (0.15 eV without RPBE)"}, "clean": {"rev-vdW-DF2": 1.23, "r²SCAN+rVV10": 1.34, "optB88-vdW": 1.29, "RPBE": 1.33}}, "reaction_energy_eV": {"covered": {"rev-vdW-DF2": -1.07, "r²SCAN+rVV10": -1.18, "optB88-vdW": -1.08, "RPBE": -0.84, "range": "0.34 eV, 33% of their mean size (0.11 eV without RPBE)", "signs": "agree"}, "clean": {"rev-vdW-DF2": -0.82, "r²SCAN+rVV10": -0.89, "optB88-vdW": -0.83, "RPBE": -0.75}}, "rise_of_the_top_from_the_clean_face_eV": {"rev-vdW-DF2": 0.31, "r²SCAN+rVV10": 0.33, "optB88-vdW": 0.26, "RPBE": 0.2, "range": "0.13 eV, 47% of their mean size (0.07 eV without RPBE)", "signs": "agree"}, "rates": {"about": "By transition-state theory, at kT/h over the highest in free energy of the top and the two sides, with no tunnelling, diffusion or count of equivalent paths. Where two fragments meet, a constant is per site, and is to be multiplied by both coverages. The adsorbate's atoms vibrate harmonically on a rigid slab, with imaginary modes and those under 50 cm⁻¹ raised to that, which understates the entropy of what is loosely bound. They leave out the layer's own vibrations and the entropy of its arrangements.", "°C": [200, 300, 400], "forward": {"rev-vdW-DF2_zero_point_change_to_the_top_eV": -0.19, "rev-vdW-DF2_prefactor_over_the_top_at_300_°C_per_s": "1.6e+12", "log10_rate_constant_per_s": {"rev-vdW-DF2": [10.6, 10.9, 11.1], "r²SCAN+rVV10": [10.2, 10.6, 10.9], "optB88-vdW": [10.1, 10.5, 10.8], "RPBE": [11.5, 11.7, 11.8], "range": [1.4, 1.2, 1.0], "range_without_RPBE": [0.5, 0.4, 0.3]}}, "backward": {"rev-vdW-DF2_zero_point_change_to_the_top_eV": -0.06, "rev-vdW-DF2_prefactor_over_the_top_at_300_°C_per_s": "6.3e+12", "log10_rate_constant_per_s": {"rev-vdW-DF2": [-1.7, 0.9, 2.7], "r²SCAN+rVV10": [-3.2, -0.4, 1.6], "optB88-vdW": [-2.3, 0.4, 2.3], "RPBE": [1.7, 3.6, 5.0], "range": [4.9, 4.0, 3.4], "range_without_RPBE": [1.5, 1.3, 1.1]}}, "from_the_gas": {"about": "Of an ideal gas that is trapped at every collision, and then either leaves or takes this step, on 15 sites a nm². It assumes a free way to where the path begins, which may be a ready hole in the layer, so the real chance may be orders of magnitude lower.", "collisions_per_site_and_s_at_10_Pa": [14000.0, 13000.0, 12000.0], "log10_chance_per_collision_if_the_way_in_is_free": {"rev-vdW-DF2": [0.0, -0.2, -0.4], "r²SCAN+rVV10": [0.0, 0.0, -0.1], "optB88-vdW": [0.0, -0.2, -0.4], "RPBE": [-6.2, -5.7, -5.3], "range": [6.2, 5.7, 5.2], "range_without_RPBE": [0.0, 0.2, 0.3]}}}, "in_rev-vdW-DF2": {"apart": {"CH3OH*": "O to 1 Ru", "CH3O*": "O to 2 Ru", "H*": "H to 2 Ru"}, "along_the_path": {"before": {"eV_against_the_top_on_the_structures_mesh": -0.34, "parting_O5–H6_Å": 0.99, "bonded": "O to 1 Ru"}, "top": {"eV_against_the_top_on_the_structures_mesh": 0.0, "parting_O5–H6_Å": 1.34, "bonded": "O to 1 Ru; H to 2 Ru"}, "after": {"eV_against_the_top_on_the_structures_mesh": -1.2, "parting_O5–H6_Å": 2.8, "bonded": "O to 2 Ru; H to 2 Ru"}}, "at_the_top": {"bonds_to_the_slab_Å": {"O5–Ru(s)": [2.13], "H6–Ru(s)": [1.9, 1.95]}, "own_bonds_Å": {"C1–H2": 1.11, "C1–H3": 1.11, "C1–H4": 1.1, "C1–O5": 1.42}, "bader_charge_e": -0.36, "bader_charges_e": {"C1": 0.49, "H2": 0.0, "H3": -0.0, "H4": -0.01, "O5": -0.99, "H6": 0.14}, "work_function_eV": {"the_layer_alone": 3.6, "with_it": 3.62}, "wavenumbers_cm-1": "1075i 76 110 172 205 228 342 756 983 1013 1125 1137 1400 1416 1425 2855 2912 2939", "to_the_nearest_spectators_Å": ["H2–H(l) 2.28", "O5–H(l) 2.88", "H6–H(l) 2.96"], "structure_Å": "C1 0.00 0.00 2.63; H2 0.96 -0.32 2.17; H3 -0.10 1.09 2.47; H4 0.03 -0.21 3.71; O5 -1.09 -0.70 2.06; H6 -0.60 -1.69 1.29; Ru(s) -1.46 -0.55 -0.04; Ru(s) -0.10 -2.93 -0.07; H(l) 3.04 0.56 1.92; H(l) -2.83 1.60 2.06; H(l) -2.92 -3.43 1.89"}}, "notes": ["Some of the clean face's values are from a cell of another width.", "In RPBE the reactant lies above the free molecule at this structure, so barriers and rates from that state mean little there."], "doubts": ["The barrier to getting through the layer from the gas has no estimate here, and may be what limits this step."], "run_times": ["a search for a fragment's layers with the learned potential PET-MAD (190 atoms): 4,506 s on 16 vCPUs (AMD EPYC).", "anneals by molecular dynamics, and relaxations with a learned potential, and not DFT (154 atoms): 36 s on one shared H100.", "relaxations with a learned potential, and not DFT (154 atoms): 2 s on one shared H100.", "rev-vdW-DF2 relaxation of a slab in our DFT code, 4 runs (154 atoms): 622 to 1,296 s each on 16 vCPUs (AMD EPYC).", "rev-vdW-DF2 single point on a slab in our DFT code, with a search for lower electronic states, 4 runs (154 to 160 atoms): 62 to 994 s each on 16 vCPUs (AMD EPYC).", "a search for a fragment's poses with the learned potential PET-MAD (106 atoms): 294 s on 16 vCPUs (Intel Xeon).", "a search for a step's saddles with the learned potential PET-MAD, 2 runs (106 to 160 atoms): 1,421 to 2,496 s each on 16 vCPUs (AMD EPYC, Intel Xeon).", "a search for a fragment's poses among spectators with the learned potential PET-MAD (160 atoms): 1,007 s on 16 vCPUs (AMD EPYC).", "rev-vdW-DF2 search for a saddle and its ends in our DFT code, with the learned potential PET-MAD choosing the steps (160 atoms): 2,090 s on 16 vCPUs (AMD EPYC).", "r²SCAN+rVV10 single point on a slab in our DFT code, with a search for lower electronic states, 2 runs (154 to 160 atoms): 461 to 719 s each on 16 vCPUs (AMD EPYC, Intel Xeon).", "optB88-vdW single point on a slab in our DFT code, with a search for lower electronic states, 2 runs (154 to 160 atoms): 121 to 193 s each on 16 vCPUs (AMD EPYC, Intel Xeon).", "RPBE single point on a slab in our DFT code, with a search for lower electronic states, 2 runs (154 to 160 atoms): 74 to 196 s each on 16 vCPUs (AMD EPYC, Intel Xeon).", "rev-vdW-DF2 force constants of an adsorbate by finite differences in our DFT code (160 atoms): 3,402 s on 16 vCPUs (Intel Xeon)."]}